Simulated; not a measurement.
{"formula": "SrCoO3", "space_group": "R-3m", "property": "phonon spectrum", "method": {"name": "harmonic phonons by finite displacements in r²SCAN+U", "program": "The DFT code for the forces and phonopy 4.13 for the interpolation, with our own scripts for the force constants and sums", "known_error": "Our tests against measurement had no spectrum whose electrons changed their state."}, "notes": ["Wavevectors q are in the reciprocal axes of the conventional cell.", "The remaining notes are on the crystal's structure and ground state.", "A real form can lie above another if it is made at high pressure or temperature. DFT can also misrank two forms, as r²SCAN puts rutile above anatase, and hcp Co above bcc.", "r²SCAN+U can choose the wrong magnetic order, or give one to a crystal that really has none.", "With a U, an order of the d orbitals can distort a crystal far more than it really does."], "caution": "Some of these results are doubtful; see the notes after them.", "values": {"has_imaginary_modes": null, "highest_frequency_cm-1": null, "mean_frequency_cm-1": null, "zero_point_energy_meV_per_atom": null, "vibrational_entropy_J_per_K_mol_atoms": null, "isochoric_heat_capacity_J_per_K_mol_atoms": null}, "structure": {"cell": {"a": 5.436, "c": 6.576}, "sites": [["Sr", "3a", 0, 0, 0], ["Co", "3b", 0, 0, 0.5], ["O", "9e", 0.5, 0, 0]], "relaxed_in": "r²SCAN+U (U = 2.3 eV on Co)", "starting_structure": "a measured one from the Crystallography Open Database"}, "ground_state": {"method": "r²SCAN+U", "program": "dft", "energy_above_hull_meV_per_atom": 86, "magnetic_order": "ferromagnetic", "kind_of_order_is_decided_in_this_method": false}, "notes_on_the_results": {"notes": ["The spectrum isn't settled, since shifts of the atoms by about 0.003 Å changed the energy or the moments by more than harmonic forces allow.", "So the following numbers, which the forces give all the same, don't count as values. They may be far off, and show neither that the crystal is stable nor that it would distort. They were found by frozen waves at 4 distinct wavevectors, interpolated by phonopy from a superlattice that is at least 7 Å across. The lowest mode is 1013i cm⁻¹ at q = (1/2, 0, 1/2).", "At Γ the optical modes are at 163 (×2), 164, 183, 255, 262 (×2), 281 (×2), 514 and 542 (×2) cm⁻¹. The whole spectrum's top is 741 cm⁻¹.", "On the zone's boundary, where a wave doubles the cell, the lowest mode at each point is 1013i cm⁻¹ at q = (1/2, 0, 1/2), 69 cm⁻¹ at q = (0, 0, 3/2) and 105 cm⁻¹ at q = (0, 1/2, 1).", "With every imaginary mode, which is 10.9% of all, taken as a real one of the same size, the sums over the zone give a mean frequency of 314 cm⁻¹, a zero-point energy of 58.4 meV per atom, and at 298 K an entropy of 20.4 and a heat capacity of 20.3 J/(K·mol of atoms).", "The remaining notes are on the crystal's structure and ground state.", "The crystal's structure is within 0.1 Å of space group Pm-3m.", "The crystal's relaxation began in space group Pm-3m with 5 atoms in the primitive cell, and didn't keep that symmetry.", "Another structure of this formula, one built by analogy with a form of BaSr₃Co₄O₁₂, in space group Pnma, lies 83 meV per atom below the crystal.", "The magnetic order is undecided, since the lowest states are too close to rank with confidence.", "The Co ions lie on a symmetry axis and, by a rough count from the net moment, may have their d level partly filled, and no run started from a Jahn–Teller distortion that alternates from ion to ion. So r²SCAN+U could have missed a gap that needs such a distortion, or an order of the orbitals or charges.", "The crystal comes out as a metal with its U, which suits insulators: a U favours moments, and an order of charges or orbitals that would open a gap can be missed."]}, "run_times": {"this_property": ["r²SCAN+U single point (5 atoms, 2,000 k-points, spin-polarised): 28 s on 4 vCPUs (AMD EPYC).", "r²SCAN+U single point, 36 runs (spin-polarised): from 37 s (5 atoms, 2,000 k-points) to 4.9 min (10 atoms, 1,000 k-points) on 16 vCPUs, summing to 68 min.", "phonopy, phonon spectrum and thermal properties from given force constants (5 atoms): 1 s on 4 vCPUs (AMD EPYC).", "Together these used 18 vCPU-hours."]}}